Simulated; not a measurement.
{"formula": "Ag2Zn3F8", "space_group": "C2/m", "property": "Seebeck coefficient against doping and temperature", "of": {"carriers": "holes"}, "method": {"name": "Boltzmann equation at a constant relaxation time, on r²SCAN's bands with spin–orbit coupling", "program": "The DFT code and BoltzTraP2 26.3.1", "known_error": "In our only tests with gaps over 1 eV in r²SCAN, on three oxides and TiCoSb, whose gaps reach 2.2 eV, it fell short of all 14 measured coefficients, typically by a third."}, "notes": ["BoltzTraP2 interpolated the bands from 156 k-points that symmetry leaves distinct, and misses further points near the edges by about 1 meV.", "Each mass is that of one parabolic band with as many holes and the same conductivity or Seebeck coefficient.", "While one sign of carrier conducts, the coefficient depends on how the relaxation time changes with energy, and not on its length. The second set of values has scattering in proportion to the density of states, which in doped crystals missed measurements by more, nearly always falling short, and sometimes had the wrong sign.", "Doping only moves the Fermi level in the static crystal's bands, which is crude at 10²¹ per cm³. Phonon drag and polarons are left out, and whether the crystal can be so doped or so heated isn't calculated.", "The remaining notes are on the crystal's structure and ground state.", "r²SCAN puts Cu's and Ag's filled d levels too high, so such a compound's gap is typically 1 to 2 eV too narrow, and can close."], "caution": "Some of these results are doubtful; see the notes after them.", "values": {"net_doping_per_cm3": [1e+18, 1e+19, 1e+20, 1e+21], "seebeck_coefficient_microvolt_per_K": {"300 K": [784, 586, 387, 188], "600 K": [830, 631, 433, 233], "900 K": [858, 660, 461, 262]}, "seebeck_coefficient_with_scattering_by_density_of_states_microvolt_per_K": {"300 K": [757, 559, 361, 168], "600 K": [812, 614, 415, 216], "900 K": [841, 646, 448, 249]}, "seebeck_coefficient_by_axis_microvolt_per_K": {"best conducting": {"300 K": [778, 580, 381, 180], "600 K": [814, 616, 417, 216], "900 K": [836, 638, 439, 238]}, "second": {"300 K": [802, 604, 406, 206], "600 K": [866, 668, 470, 272], "900 K": [902, 704, 506, 308]}, "third": {"300 K": [839, 641, 444, 251], "600 K": [901, 702, 504, 305], "900 K": [911, 713, 514, 314]}}, "conductivity_over_relaxation_time_1e18_per_ohm_m_s": {"300 K": [0.0045, 0.045, 0.44, 4.2], "600 K": [0.0028, 0.028, 0.28, 2.7], "900 K": [0.002, 0.02, 0.19, 1.9]}, "conductivity_over_relaxation_time_by_axis_1e18_per_ohm_m_s": {"best conducting": {"300 K": [0.011, 0.11, 1.1, 10], "600 K": [0.0064, 0.063, 0.63, 5.8], "900 K": [0.004, 0.04, 0.4, 3.7]}, "second": {"300 K": [0.002, 0.02, 0.2, 2.0], "600 K": [0.0016, 0.016, 0.16, 1.5], "900 K": [0.0013, 0.013, 0.13, 1.3]}, "third": {"300 K": [0.00054, 0.0054, 0.054, 0.55], "600 K": [0.0006, 0.006, 0.06, 0.61], "900 K": [0.00056, 0.0056, 0.056, 0.55]}}, "fermi_level_below_the_valence_band_top_eV": {"300 K": [-0.18, -0.12, -0.06, 0.0], "600 K": [-0.42, -0.3, -0.18, -0.05], "900 K": [-0.67, -0.49, -0.31, -0.13]}, "conductivity_mass_in_electron_masses": {"300 K": [6.3, 6.3, 6.4, 6.8], "600 K": [9.9, 9.9, 10, 11], "900 K": [14, 14, 14, 15]}, "seebeck_mass_in_electron_masses": {"300 K": [9.5, 9.5, 9.4, 8.6], "600 K": [6.8, 6.8, 6.7, 6.4], "900 K": [5.6, 5.6, 5.6, 5.4]}, "highest_power_factor_over_relaxation_time_1e10_W_per_m_K2_s": {"300 K": 15, "600 K": 14, "900 K": 13}, "doping_at_that_power_factor_per_cm3": {"300 K": 1e+21, "600 K": 1e+21, "900 K": 1e+21}, "seebeck_coefficient_at_that_power_factor_microvolt_per_K": {"300 K": 188, "600 K": 233, "900 K": 262}, "gap_of_these_bands_eV": 1.99}, "structure": {"cell": {"a": 10.942, "b": 6.244, "c": 5.277, "beta": 92.03}, "sites": [["Ag", "4i", 0.2786, 0, 0.9839], ["Zn", "2a", 0, 0, 0], ["Zn", "4h", 0, 0.2585, 0.5], ["F", "4i", 0.0974, 0, 0.6749], ["F", "4i", 0.3969, 0, 0.3633], ["F", "8j", 0.0988, 0.223, 0.1886]], "relaxed_in": "r²SCAN", "starting_structure": "a calculated one from the Alexandria database"}, "ground_state": {"method": "r²SCAN", "program": "dft", "energy_above_hull_meV_per_atom": 57, "magnetic_order": "none"}, "notes_on_the_results": {"notes": ["The holes are so heavy that they may hop rather than move in bands, which the calculation assumes.", "The bands have a gap of 1.99 eV, against a gap of 2.05 eV without spin–orbit coupling.", "Within 0.3 eV of their top, the valence bands have maxima at Γ (one valley), at Γ (one valley, 0.11 eV lower), at the zone-boundary point k = (1, 0, −0.5) (one valley, 0.12 eV lower) and at Γ (one valley, 0.16 eV lower). Here k is in the reciprocal axes of the conventional cell. Valleys with a barrier of under 15 meV between them count as one.", "The values without an axis are for grains of all orientations side by side. In so low a symmetry the axes are the conductivity's principal ones, which are found anew at each doping and temperature. It can conduct under 5% as well along the third as it does at best, so the coefficient there is of little use.", "The highest power factor is sought among the dopings of 10¹⁷ to 10²¹ per cm³ that give the coefficient the carriers' own sign, and leave the Fermi level within 0.5 eV of the gap. At 300, 600 and 900 K it is still rising at one of those limits."]}, "run_times": {"this_property": ["r²SCAN+SOC single point with band energies, 3 runs (13 atoms, 50 k-points): from 10 s (bands at 67 k-points) to 14 s (bands at 42 k-points) on 16 vCPUs (AMD EPYC), summing to 38 s.", "BoltzTraP2, band interpolation and Boltzmann transport (13 atoms, 10 bands, 156 irreducible k-points): 8 s on 4 vCPUs (AMD EPYC).", "BoltzTraP2, band interpolation and search for valleys (13 atoms, 10 bands, 156 irreducible k-points): 4 s on 4 vCPUs (AMD EPYC).", "Together these used 11 vCPU-minutes."]}}